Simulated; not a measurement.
{"what": "The passage of one Pd atom through monolayer 1H-MoS₂ with Re in place of one Mo.", "series": ["Metals through monolayer 1H-MoS₂ with Re in place of one Mo (the metal changes)", "Pd through openings in monolayer 1H-MoS₂ (the opening changes)"], "method": "Plane-wave PAW DFT in our DFT code, with a smooth cutoff about 450 eV, Gaussian smearing of 0.01 eV, a dipole correction and a search for lower electronic states at each minimum and top. Structures, and every value that names no other method, are from r²SCAN+rVV10 on Γ alone, at its own lattice constant. The values of HSE06+rVV10, rev-vdW-DF2, RPBE are single points at those structures, and not their own minima or saddles. HSE06's rVV10 has our DFT code's own fitted damping. RPBE has no dispersion. Each value under energies includes the change that r²SCAN+rVV10 gave on a Γ-centred 3×3 k-mesh. The periodic cell is neutral, with one guest, and the sheet free-standing, with no substrate, metal film or field. Energies are static, with no zero-point or thermal terms, and with collinear spin and no spin–orbit coupling.", "search": "The learned potential PET-MAD-S 1.6 proposed the structures: it dropped the atom on up to ten spots of each face (or of one, where they're alike) and put it at 16 random places in the sheet, all within 2.4 Å of the defect's middle, and relaxed 9 ways through, of which 1 had its minima relaxed in DFT. The minima and tops given here were then relaxed in r²SCAN+rVV10, with every atom free and the cell fixed, the tops by a climbing elastic band. The atom was also dropped into the widest channel in r²SCAN+rVV10 itself. The path is the lowest over all those hops, which may be joined through copies by symmetry. Hops that looked far lower than the highest weren't climbed. No path was tried on which the atom stays behind in place of one of the sheet's, so a lower route may exist. The landings and the path were chosen on the coarser k-mesh. In choosing the deepest minimum, one more within 0.15 eV of the lowest was also compared on the finer one.", "lab_check": "The barriers are unchecked, as we found no measured one for a metal's passage through a known opening. Against related measurements, mostly on supported sheets or bulk crystals, r²SCAN+rVV10 missed two of our marks. Taking a top under the free atom's energy plus 0.3 eV as passable, it gave 4 of 5 reported outcomes (3 of them inferred with DFT's help), but not the only one that was blocked, Au at bilayer silica. For K on graphene it gave a binding 46% (0.46 eV) stronger, and a height just over 7% lower, than those on graphite, against marks of 25% and 7%. It met our marks on 6 bond lengths in graphene's holes (1.2% off on average; 4 are EXAFS fits of N-doped carbon powders) and on adatoms' sites and magnetism (5 of 6 right, but not Co's site).", "known_errors": "The search can miss a lower path or minimum. A second one, with other random starts and twice the effort, moved 5 of 58 random cases' barriers by over 0.1 eV: one down by 0.4 eV (53%), and four up by 8 to 14%. Another learned potential led DFT to a barrier over 0.1 eV lower in 2 of 27 (by 4 to 5%), and to such a deeper minimum in 1 of 28 (by 7% of its binding). Cells about twice as large moved 10 barriers by 0.05 eV on average (1.5% of their mean, but 45% of the smallest), and their binding energies by up to 7%, though the cases that depend most on the k-mesh weren't among them. In 4 cases VASP, on the same structures, differed by up to 0.02 eV in the barrier (at most 8%) and up to 0.13 eV in the binding energy (29% of that one).", "definitions": "A minimum counts if the guest has pulled none of the sheet's atoms from its place and lies within 3.2 Å of the defect's axis, or else only where no other was found. A landing is the lowest such one that an atom dropped from that side relaxed into, which can lie within the sheet, or at which the proposed paths stopped at over 2.1 Å from the middle on that side, if the way from there has the same top. A barrier is the path's top over that landing, so it leaves out the energy to get away again afterwards. The binding energy is the free atom's and the empty sheet's, less that of the deepest minimum that counts, which needn't lie on the path. A height is over the sheet's middle plane, as that lies about the atom. The solid metal is fcc Pd.", "empty_sheet": {"cell": "Mo26S54Re1", "unstrained_lattice_constant_A": 3.172, "faces_are_alike": true, "widest_straight_channel_radius_to_the_nuclei_A": 1.83, "cell_moment_muB": {"r²SCAN+rVV10": 1.0, "HSE06+rVV10": 1.0, "rev-vdW-DF2": 1.0, "RPBE": 1.0}, "about_the_moments": "On the finer k-mesh r²SCAN+rVV10 gives the cell 0.78 μB, so these moments, and the splitting of any levels, come partly from the coarser one.", "highest_filled_and_lowest_empty_level_from_the_upper_vacuum_eV": {"r²SCAN+rVV10": [-4.59, -4.41], "HSE06+rVV10": [-4.72, -4.29]}, "about": "This is the lowest form that was found from starts near the plain cut. One whose atoms have hopped to other sites could be lower.", "largest_move_as_the_opening_relaxed_A": 0.03}, "free_atom_moment_muB": {"r²SCAN+rVV10": 0.0, "HSE06+rVV10": 0.0, "rev-vdW-DF2": 0.0, "RPBE": 0.0}, "energies": {"barrier_from_above_eV": {"r²SCAN+rVV10": 4.71, "HSE06+rVV10": 4.51, "rev-vdW-DF2": 4.63, "RPBE": 5.06}, "binding_energy_eV": {"r²SCAN+rVV10": 2.67, "HSE06+rVV10": 2.17, "rev-vdW-DF2": 2.36, "RPBE": 1.54}, "top_over_the_free_atom_eV": {"r²SCAN+rVV10": 2.04, "HSE06+rVV10": 2.34, "rev-vdW-DF2": 2.27, "RPBE": 3.52}, "deepest_minimum_over_the_solid_metal_eV": {"r²SCAN+rVV10": 1.77}, "top_over_the_solid_metal_eV": {"r²SCAN+rVV10": 6.48}, "deepest_minimum_over_an_adatom_on_the_perfect_sheet_eV": {"r²SCAN+rVV10": -0.02, "HSE06+rVV10": -0.02, "rev-vdW-DF2": -0.02, "RPBE": -0.02}, "top_over_an_adatom_on_the_perfect_sheet_eV": {"r²SCAN+rVV10": 4.69, "HSE06+rVV10": 4.49, "rev-vdW-DF2": 4.62, "RPBE": 5.04}}, "agreement": {"barrier_from_above": "The 4 functionals span 0.55 eV (12% of r²SCAN+rVV10's value), and agree on the sign.", "binding_energy": "The 4 functionals span 1.13 eV (42% of r²SCAN+rVV10's value), and agree on the sign.", "top_over_the_free_atom": "The 4 functionals span 1.48 eV (73% of r²SCAN+rVV10's value), and agree on the sign."}, "rates": {"about": "log₁₀ of the passages a second of an atom at the upper landing, by Arrhenius's law with an assumed, and not calculated, attempt frequency of 10¹³ per second. It leaves out getting away on the far side, and the atom's leaving by easier ways.", "at_100_C": {"r²SCAN+rVV10": -50.6, "HSE06+rVV10": -47.9, "rev-vdW-DF2": -49.5, "RPBE": -55.3, "spread_in_decades": 7.4}, "at_400_C": {"r²SCAN+rVV10": -22.3, "HSE06+rVV10": -20.8, "rev-vdW-DF2": -21.7, "RPBE": -24.9, "spread_in_decades": 4.1}}, "landing_from_above": {"height_A": 2.8, "nearest_neighbours_A": {"S": [2.31, 2.32, 2.32], "Mo": [2.79]}, "guest_hirshfeld_moment_muB": 0.01, "guest_bader_charge_e": 0.22, "largest_move_of_a_sheet_atom_A": 0.14, "cell_moment_muB": {"r²SCAN+rVV10": 1.0, "HSE06+rVV10": 1.0, "rev-vdW-DF2": 1.0, "RPBE": 1.0}, "about_the_moments": "On the finer k-mesh r²SCAN+rVV10 gives the cell 0.78 μB, so these moments, and the splitting of any levels, come partly from the coarser one.", "highest_filled_and_lowest_empty_level_from_the_upper_vacuum_eV": {"r²SCAN+rVV10": [-4.41, -4.23], "HSE06+rVV10": [-4.57, -4.13]}}, "top_of_the_path": {"height_A": 0.0, "nearest_neighbours_A": {"S": [2.31, 2.31, 2.47, 2.47], "Re": [2.47], "Mo": [2.56, 2.81, 2.94]}, "guest_hirshfeld_moment_muB": 0.11, "guest_bader_charge_e": 0.06, "sheet_bonds_opened": ["Mo–Re from 3.18 to 5.01 Å", "Mo–Re from 3.18 to 3.76 Å", "Mo–Re from 3.18 to 4.68 Å", "Re–S from 2.38 to 4.23 Å", "Re–S from 2.38 to 4.23 Å"], "sheet_bonds_made": ["Re–S from 3.99 to 2.45 Å", "Re–S from 3.99 to 2.45 Å"], "largest_move_of_a_sheet_atom_A": 1.61, "cell_moment_muB": {"r²SCAN+rVV10": 1.0, "HSE06+rVV10": 1.0, "rev-vdW-DF2": 1.0, "RPBE": 1.0}, "highest_filled_and_lowest_empty_level_from_the_upper_vacuum_eV": {"r²SCAN+rVV10": [-5.13, -4.93], "HSE06+rVV10": [-5.36, -4.8]}, "energy_of_bending_the_sheet_alone_eV": 6.65}, "path": {"about": "From above to below, in r²SCAN+rVV10, without the finer mesh. Energies count from the landing from above, and the images' include the smearing's entropy.", "steps": [{"minimum_eV": 0.0, "height_A": 2.8, "nearest_neighbours_A": {"S": [2.31, 2.32, 2.32], "Mo": [2.79]}}, {"hop": "not climbed, as it looked far lower than the highest"}, {"minimum_eV": 0.11, "height_A": 2.85, "nearest_neighbours_A": {"S": [2.32, 2.32, 2.32], "Re": [2.86]}}, {"hop": "climbed", "top_eV": 4.39, "images_height_A": [2.85, 2.69, 2.27, 1.62, 0.96, 0.71, 0.68], "images_eV": [0.11, 0.58, 1.33, 2.87, 4.02, 4.4, 4.31], "images_cell_moment_muB": [1.0, 1.0, 1.0, 1.0, 1.0, 1.0, 1.0]}, {"minimum_eV": 4.31, "height_A": 0.68, "nearest_neighbours_A": {"S": [2.25, 2.41, 2.52, 2.52], "Re": [2.43], "Mo": [2.78, 2.78]}}, {"hop": "climbed", "top_eV": 4.78, "images_height_A": [0.68, 0.39, 0.0, -0.46, -0.82, -1.24, -1.99, -2.62, -2.85], "images_eV": [4.31, 4.48, 4.78, 4.43, 4.16, 3.56, 1.95, 0.65, 0.11], "images_cell_moment_muB": [1.0, 1.0, 1.0, 1.0, 1.0, 1.0, 1.0, 1.0, 1.0]}, {"minimum_eV": 0.11, "height_A": -2.85, "nearest_neighbours_A": {"S": [2.32, 2.32, 2.32], "Re": [2.86]}}, {"hop": "not climbed, as it looked far lower than the highest"}, {"minimum_eV": 0.0, "height_A": -2.8, "nearest_neighbours_A": {"S": [2.31, 2.32, 2.32], "Mo": [2.79]}}], "crosses_this_far_from_the_axis_A": 1.0}, "structures": {"about": "Cartesian positions in Å, from r²SCAN+rVV10, of the guest and of 24 of the sheet's atoms about its way.", "cell": [[14.276, 8.242, 0.0], [-14.276, 8.242, 0.0], [0.0, 0.0, 17.0]], "empty": ["Mo 3.18 0.01 0.00", "S -3.18 1.84 1.56", "S -3.18 1.84 -1.56", "Re 0.00 0.00 0.00", "S 1.57 -0.91 1.54", "S 1.57 -0.91 -1.54", "Mo -1.60 2.75 0.00", "S 0.00 1.81 1.54", "S 0.00 1.81 -1.54", "Mo 1.60 2.75 0.00", "S 3.18 1.84 1.56", "S 3.18 1.84 -1.56", "Mo -1.58 -2.76 0.00", "S 0.00 -3.67 1.56", "S 0.00 -3.67 -1.56", "Mo 1.58 -2.76 0.00", "S 3.17 -3.66 1.56", "S -3.17 -3.66 1.56", "S -3.17 -3.66 -1.56", "S -4.76 -0.91 1.56", "S -4.76 -0.91 -1.56", "Mo -3.18 0.01 0.00", "S -1.57 -0.91 1.54", "S -1.57 -0.91 -1.54"], "landing_from_above": ["Pd -1.58 -2.73 2.87", "Mo 3.18 0.01 0.00", "S -3.19 1.86 1.56", "S -3.18 1.83 -1.56", "Re 0.01 0.02 0.02", "S 1.59 -0.90 1.54", "S 1.57 -0.91 -1.53", "Mo -1.60 2.75 -0.01", "S 0.01 1.84 1.54", "S 0.00 1.81 -1.54", "Mo 1.60 2.75 -0.01", "S 3.18 1.84 1.55", "S 3.18 1.83 -1.57", "Mo -1.58 -2.75 0.09", "S 0.10 -3.73 1.63", "S -0.02 -3.66 -1.50", "Mo 1.60 -2.76 0.02", "S 3.20 -3.67 1.56", "S -3.27 -3.72 1.63", "S -3.14 -3.65 -1.49", "S -4.77 -0.91 1.56", "S -4.75 -0.92 -1.55", "Mo -3.20 0.03 0.02", "S -1.57 -0.79 1.61", "S -1.57 -0.93 -1.47"], "top_of_the_path": ["Pd -0.38 -0.87 0.00", "Mo 3.50 -0.25 0.00", "S -3.08 1.75 1.53", "S -3.08 1.75 -1.53", "Re 1.34 0.90 0.00", "S 1.57 -0.93 1.51", "S 1.57 -0.93 -1.51", "Mo -1.53 2.81 0.00", "S 0.11 2.14 1.59", "S 0.11 2.14 -1.59", "Mo 1.58 3.32 0.00", "S 3.05 1.84 1.48", "S 3.05 1.84 -1.48", "Mo -1.85 -2.97 0.00", "S -0.07 -3.71 1.53", "S -0.07 -3.71 -1.53", "Mo 1.62 -2.85 0.00", "S 3.20 -3.69 1.57", "S -3.37 -3.83 1.60", "S -3.37 -3.83 -1.60", "S -4.85 -1.00 1.55", "S -4.85 -1.00 -1.55", "Mo -3.23 -0.14 0.00", "S -1.92 -1.21 1.68", "S -1.92 -1.21 -1.68"]}, "run_times": ["relaxation with r²SCAN+rVV10 in our DFT code (3 atoms): 6 s on 8 vCPUs (AMD EPYC).", "starting structures, relaxed by the learned potential PET-MAD-S 1.6 (81 atoms): 41 s on 4 vCPUs (AMD EPYC).", "r²SCAN+rVV10 relaxations in our DFT code, with searches for lower electronic states, 10 runs (81 to 82 atoms): 72 to 199 s each on 16 vCPUs (AMD EPYC).", "a search for resting places and paths, by the learned potential PET-MAD-S 1.6 (82 atoms): 676 s on 8 vCPUs (Intel Xeon).", "r²SCAN+rVV10 climbing elastic band in our DFT code, with a search for lower electronic states at its top, 2 runs (82 atoms): 1,259 to 1,667 s each on 16 vCPUs (AMD EPYC).", "single points in our DFT code, with searches for lower electronic states, by r²SCAN+rVV10, rev-vdW-DF2, RPBE, 5 runs (1 to 82 atoms): 143 to 881 s each on 16 vCPUs (AMD EPYC, Intel Xeon, Intel Xeon 6975P-C).", "HSE06+rVV10 single point in our DFT code, started from r²SCAN+rVV10's, with searches for lower electronic states, 4 runs (1 to 82 atoms): 25 to 60 s each on one H200.", "single points in our DFT code, with searches for lower electronic states, by r²SCAN+rVV10 (81 atoms): 224 s on 16 vCPUs (AMD EPYC).", "r²SCAN+rVV10 relaxation of the solid metal in our DFT code (1 atoms): 8 s on 8 vCPUs (AMD EPYC)."]}